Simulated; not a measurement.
{"formula": "Rb3ZnCl6", "space_group": "Cmc2_1", "property": "electric field gradients and quadrupole couplings", "method": {"name": "r²SCAN+rVV10", "program": "dft", "known_error": "In our tests on 74 crystals, 83 quadrupole couplings of various elements lay typically 10% from the measured ones, and within 25% four times in five, though small ones can be far off."}, "notes": ["The gradients are for atoms at rest. Vzz is the tensor's principal value of largest size. A coupling is the size of eQVzz/h, for the isotope's tabulated quadrupole moment Q (Stone, IAEA, INDC(NDS)-0833, 2021). A site's number counts its element's sites in the structure's order."], "caution": "Some of these results are doubtful; see the notes after them.", "structure": {"cell": {"a": 13.738, "b": 17.478, "c": 5.589}, "sites": [["Rb", "4a", 0, 0.1176, 0], ["Rb", "8b", 0.1828, 0.3821, 0.0341], ["Zn", "4a", 0, 0.2945, 0.5757], ["Cl", "4a", 0, 0.2871, 0.1718], ["Cl", "4a", 0, 0.4214, 0.6565], ["Cl", "8b", 0.1401, 0.2334, 0.6763], ["Cl", "8b", 0.1595, 0.0021, 0.2687]], "relaxed_in": "r²SCAN+rVV10", "starting_structure": "a calculated one from the Alexandria database"}, "values": {"sites": {"Rb1": {"Vzz_1e21_V_per_m2": -3.67, "asymmetry": 0.71, "isotope": "87Rb", "quadrupole_coupling_size_MHz": 11.8, "highest_NQR_line_MHz": 6.4}, "Rb2": {"Vzz_1e21_V_per_m2": -5.04, "asymmetry": 0.52, "isotope": "87Rb", "quadrupole_coupling_size_MHz": 16.3, "highest_NQR_line_MHz": 8.48}, "Zn": {"Vzz_1e21_V_per_m2": 1.32, "asymmetry": 0.31, "isotope": "67Zn", "quadrupole_coupling_size_MHz": 3.91, "highest_NQR_line_MHz": 1.15}, "Cl1": {"Vzz_1e21_V_per_m2": 8.9, "asymmetry": 0.1, "Vzz_axis": "along c (towards a neighbouring Zn)", "isotope": "35Cl", "quadrupole_coupling_size_MHz": 17.6, "highest_NQR_line_MHz": 8.8}, "Cl2": {"Vzz_1e21_V_per_m2": 10.2, "asymmetry": 0.32, "Vzz_axis": "towards a neighbouring Zn", "isotope": "35Cl", "quadrupole_coupling_size_MHz": 20.1, "highest_NQR_line_MHz": 10.2}, "Cl3": {"Vzz_1e21_V_per_m2": 10.5, "asymmetry": 0.27, "Vzz_axis": "towards a neighbouring Zn", "isotope": "35Cl", "quadrupole_coupling_size_MHz": 20.8, "highest_NQR_line_MHz": 10.5}, "Cl4": {"Vzz_1e21_V_per_m2": 26.7, "asymmetry": 0.03, "Vzz_axis": "along c (towards a neighbouring Cl)", "isotope": "35Cl", "quadrupole_coupling_size_MHz": 52.8, "highest_NQR_line_MHz": 26.4}}}, "ground_state": {"method": "r²SCAN+rVV10", "program": "dft", "energy_above_hull_meV_per_atom": 97, "magnetic_order": "none"}, "notes_on_the_results": {"notes": ["By Löwdin's projections, Cl2's p orbital along the axis of Vzz holds 1.81 electrons, and the two across it 1.95 each on average; Cl3's p orbital along the axis of Vzz holds 1.82 electrons, and the two across it 1.96 each on average; Cl4's p orbital along the axis of Vzz holds 1.49 electrons, and the two across it 1.97 each on average. These counts move charge from anions to cations, so they compare only between sites with like neighbours, and to about 0.03 electron. In our tests such counts followed large changes of a gradient, but not always those of about 10%.", "At Rb1, Rb2 and Zn, a coarser mesh of k-points may change the gradient by up to a quarter, or by 0.04 × 10²¹ V/m² where it is small.", "The remaining notes are on the crystal's structure and ground state.", "In our runs, under 1% of the halogen-rich crystals that began from a measured structure were metals without moments. So the real crystal may distort, split its valences or take moments, and have a gap, though HSE06 seldom opened one in such a metal's own structure."]}, "run_times": {"this_property": ["r²SCAN+rVV10 single point with electric field gradients, 2 runs (20 atoms): 34 s (144 k-points) and 48 s (288 k-points) on 16 vCPUs (Intel Xeon).", "r²SCAN+rVV10 single point (20 atoms, 144 k-points): 35 s on 16 vCPUs (Intel Xeon).", "Together these used 31 vCPU-minutes."]}}